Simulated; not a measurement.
{"formula": "Sr2Pd4ZnGa3", "space_group": "P-4m2", "property": "plasma frequency and Fermi velocity", "method": {"name": "r²SCAN", "program": "The DFT code and BoltzTraP2 26.3.1", "known_error": "In our tests on 28 metals, its plasma frequencies missed the measured ones by 13% in the median and were mostly too high, most of all in the magnets Fe and FeSn, at 1.7 and 2.6 times the measured."}, "notes": ["BoltzTraP2 interpolated the bands from 115 irreducible k-points. The sums over the Fermi surface are at 300 K, without spin–orbit coupling. The plasma frequency is Drude's, unscreened. All electrons are taken to have one mean free path λ, which isn't calculated. Correlations that make electrons heavier are left out."], "structure": {"cell": {"a": 4.433, "c": 10.109}, "sites": [["Sr", "2g", 0, 0.5, 0.2474], ["Pd", "1a", 0, 0, 0], ["Pd", "1b", 0.5, 0.5, 0], ["Pd", "2g", 0, 0.5, 0.6282], ["Zn", "1c", 0.5, 0.5, 0.5], ["Ga", "1d", 0, 0, 0.5], ["Ga", "2g", 0, 0.5, 0.8789]], "relaxed_in": "r²SCAN", "starting_structure": "a calculated one from the Alexandria database"}, "values": {"plasma_frequency_eV": 4.78, "rms_fermi_velocity_1e5_m_per_s": 6.37, "resistivity_times_mean_free_path_1e-16_ohm_m2": 14.3, "lowest_plasma_frequency_eV": 3.86, "highest_plasma_frequency_eV": 5.18, "resistivity_times_mean_free_path_along_best_axis_1e-16_ohm_m2": 11.8, "resistivity_times_mean_free_path_along_worst_axis_1e-16_ohm_m2": 25.1}, "ground_state": {"method": "r²SCAN", "program": "dft", "energy_above_hull_meV_per_atom": 8, "magnetic_order": "none"}, "notes_on_the_results": {"notes": ["The plasma frequency is 5.18 eV in the ab plane and 3.86 along c, with a root mean square of 4.78. On their own k-mesh, these sums have 0.43 states per eV and atom at the Fermi level.", "The resistivity times λ is 11.8 × 10⁻¹⁶ Ω m² in the ab plane and 25.1 along c, with a harmonic mean of 14.3."]}, "run_times": {"this_property": ["r²SCAN single point with band energies (10 atoms, 256 k-points, bands at 50 k-points): 34 s on 4 vCPUs (AMD EPYC).", "r²SCAN single point with band energies, 2 runs (10 atoms, 256 k-points): 14 s (bands at 115 k-points) and 33 s (bands at 320 k-points) on 16 vCPUs (AMD EPYC).", "BoltzTraP2, band interpolation and Boltzmann transport, 2 runs (10 atoms, 10 bands): 7 s (115 irreducible k-points) and 10 s (50 irreducible k-points) on 4 vCPUs (AMD EPYC).", "Together these used 16 vCPU-minutes."]}}